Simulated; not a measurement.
{"material": "amorphous Cu₇₂Nb₂₈", "nominal_atomic_percent": {"Cu": 72.0, "Nb": 28.0}, "how_its_cells_were_made": "The learned potential PET-MAD-S 1.6 cooled 6 melts of about 100 atoms (starting temperature 1700 to 1900 K) at 13 to 15 K/ps, with its pressure corrected to DFT's, to 45% of their starting temperature, and then to 300 K in a few ps. VASP, in r²SCAN at one k-point, without spin, then relaxed each glass's atoms and volume at 0 K. So fast a quench leaves more disorder than a real glass has, and the composition may really crystallise or unmix.", "caution": "Some of these results are doubtful; see the notes after them.", "cells": 6, "density": {"method": "The volume that VASP's r²SCAN gave after the learned potential's quench.", "known_error": "Against 31 measured amorphous metals it was 3% high on average, and its root-mean-square error in a change was 9%.", "g_per_cm3": 8.75}, "resistivity": {"method": "Calculated by the Kubo–Greenwood formula, in r²SCAN without spin, by our plane-wave PAW DFT code, at 500 eV on a shifted 3×3×3 mesh. The formula's delta function is broadened to a half-width of 0.1 eV at 1/e of its height. The cells' conductivities are averaged over the axes and then over the cells. The structure is VASP's relaxed one, with no thermal motion, so the temperature enters only by the Fermi function. Spin–orbit coupling, localisation beyond the cell, and a real sample's impurities, voids and surfaces are left out.", "known_error": "It narrowly missed our bar on 93 measured amorphous metals with under 40% of Mn, Fe and Co. It was about 10% low on average, and the root-mean-square error of the logarithm was 26% (32% among films), against 53% for one constant. By a split made afterwards, the 71 that are based on transition metals give 21% against 28%, with 83% of clearly different pairs in the right order, where our bar is 85%. All ten that measure over 300 µΩ cm came out at 0.4 to 0.7 of that. Only one of the 93 held nitrogen, and none was a boride or phosphide of an early transition metal.", "numerical_tests": "In tests on other cells, a 4×4×4 mesh moved seven resistivities by −2 to +7%. In PBEsol, 200 atoms moved three glasses' by about 1%, and raised a better conductor's by 19%. Our own sum on VASP's matrix elements agreed within 3% in three cells, in r²SCAN and PBEsol.", "cautions": ["Some of these results are doubtful; see the notes after them."], "at_300_k_microohm_cm": 127.0, "its_standard_error_over_the_cells": 2.0, "by_cell_microohm_cm": {"1": 120.0, "2": 130.0, "3": 126.0, "4": 123.0, "5": 134.0, "6": 127.0}, "at_other_broadenings_microohm_cm": {"0.05 eV": 136.0, "0.2 eV": 124.0, "0.4 eV": 122.0}, "notes_on_the_results": {"cautions": ["In cell 1, the program found no broadening at which the conductivity is level at 300 K.", "Among the checked alloys that were calculated at 100 to 200 µΩ cm, one constant did as well as this method (22%), so a small difference from another such alloy may not be real."]}}, "thermal_conductivity": {"method": "The electrons' part is from the same Kubo–Greenwood sums, in r²SCAN without spin, by our plane-wave PAW DFT code. The vibrations' part is by the harmonic theory of Allen and Feldman, in r²SCAN without spin, by our plane-wave PAW DFT code. That relaxed the atoms of cells 1 and 2 again, and found the force constants by perturbation theory, at 500 eV and Γ with the levels smeared by 0.2 eV. They were interpolated to 4×4×4 wavevectors, and the theory's delta function was given a standard deviation of 0.53 to 0.54 meV. The structure is frozen at every temperature. Anharmonicity and the long free paths of sound waves are left out.", "known_error": "It failed our check on 17 totals from laboratories, with a root-mean-square error of the logarithm of 44%, against 42% for a guess from one resistivity for all. Without one paper's three Fe–Sn films, whose values are indirect, those are 27 and 39%. By a split made afterwards, the seven non-magnetic ones, all bulk glasses of Zr or Pd, give 9 and 15%, but are too few to judge by. The electrons' part has the resistivity's error. In five non-magnetic glasses the vibrations' part was 0.4 to 0.8 of what the measured total leaves after the Wiedemann–Franz law. Only room temperature was compared.", "total_at_300_k_w_per_m_k": 6.64, "electrons_part_at_300_k_w_per_m_k": 5.8, "their_lorenz_number_v2_per_k2": 2.45e-08, "vibrations_part_at_300_k_w_per_m_k": 0.83, "total_by_temperature_w_per_m_k": {"100 K": 2.56, "150 K": 3.63, "200 K": 4.64, "250 K": 5.64, "300 K": 6.64, "400 K": 8.64, "500 K": 10.6, "600 K": 12.6}}, "thermopower": {"method": "The same Kubo–Greenwood sums, in r²SCAN without spin, by our plane-wave PAW DFT code.", "known_error": "It isn't converged in the mesh or the broadening, and halving or doubling that flipped its sign in about a third of 270 alloys. In three papers' nine glasses, eight of them based on Ca or Ga, its sign was right, and its root-mean-square error was 4 µV/K, against 6 for guessing zero. It didn't follow their changes with composition.", "at_300_k_microvolt_per_k": 1.0, "its_standard_error_over_the_cells": 0.5, "at_other_broadenings_microvolt_per_k": {"0.05 eV": -1.4, "0.2 eV": 1.6}}, "density_of_states": {"method": "Our sums over the same levels, in r²SCAN without spin, by our plane-wave PAW DFT code, each broadened by exp(−x²/s²) with s = 0.15 eV, and counting both spins.", "known_error": "It wasn't checked against measurements. A measured Sommerfeld coefficient is larger than the bare one, by the electrons' coupling to vibrations and spins.", "at_the_fermi_level_per_ev_and_atom": 0.57, "bare_sommerfeld_coefficient_mj_per_k2_and_mole_of_atoms": 1.3, "by_depth_below_the_fermi_level_per_ev_and_atom": {"0.5 eV": 0.69, "1 eV": 0.74, "1.5 eV": 0.82, "2 eV": 2.04, "2.5 eV": 2.62, "3 eV": 2.56, "3.5 eV": 2.55, "4 eV": 2.55, "4.5 eV": 1.64, "5 eV": 0.99, "5.5 eV": 0.39, "6 eV": 0.22, "6.5 eV": 0.17, "7 eV": 0.13, "7.5 eV": 0.09, "8 eV": 0.09}}, "thermodynamics": {"method": "Our harmonic sums over the modes of cells 1 and 2, in r²SCAN without spin, by our plane-wave PAW DFT code, at constant volume and with no part for electrons or spins.", "known_error": "They weren't checked against measurements. They leave out anharmonicity, expansion, the glass transition and the configurational entropy.", "heat_capacity_j_per_g_k": {"100 K": 0.224, "150 K": 0.28, "200 K": 0.307, "250 K": 0.32, "300 K": 0.328, "400 K": 0.336, "500 K": 0.34, "600 K": 0.343}, "vibrational_entropy_at_300_k_j_per_k_and_mole_of_atoms": 34.5, "zero_point_energy_mev_per_atom": 30.2}, "notes_on_the_results": {"caution": ["Some or all of this alloy's cells have partly unmixed, into domains about as wide as a cell. So the values can depend on the cell's size, and needn't be a uniform glass's."]}, "run_times": ["r²SCAN ground state and Kubo–Greenwood sums in our DFT code, 6 runs (100 atoms): 247 to 318 s each on 16 vCPUs (AMD EPYC).", "r²SCAN relaxation, perturbation theory and Allen–Feldman sums in our DFT code, 2 runs (100 atoms): 983 to 1,008 s each on 16 vCPUs (AMD EPYC)."]}